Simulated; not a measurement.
{"material": "amorphous Ge₁₄Se₄₇Te₃₉", "nominal_atomic_percent": {"Ge": 14.0, "Se": 47.0, "Te": 39.0}, "how_its_cells_were_made": "A learned potential (a NEP) cooled 6 melts of about 100 atoms (starting temperature 1200 K) at 0.7 K/ps, under 0.3 GPa, and another, PET-MAD, annealed them. VASP, in r²SCAN+rVV10 without spin, then relaxed each glass's atoms and volume at 0 K. The melts were cooled under a load, which was chosen to bring six trial glasses near their measured densities. So fast a quench leaves more disorder than a real glass has, and the composition may really crystallise or unmix.", "cell": "Number 2 of 6. One cell's values scatter about the glass's.", "atoms_in_the_cell": {"Ge": 14, "Se": 47, "Te": 39}, "structure": {"method": "A learned potential's quench, last relaxed in r²SCAN+rVV10 by our DFT code.", "cubic_cell_side_angstrom": 14.876, "positions_angstrom": {"Ge": [[11.53, 2.85, 4.62], [2.62, 14.65, 6.83], [3.67, 13.76, 12.66], [7.11, 13.67, 11.3], [10.17, 13.85, 12.26], [4.15, 8.02, 14.05], [10.08, 5.44, 4.72], [1.96, 10.81, 13.3], [14.04, 9.44, 11.41], [4.27, 0.19, 9.43], [9.44, 3.22, 7.58], [2.34, 3.24, 3.61], [1.02, 7.21, 9.19], [1.42, 5.68, 5.92]], "Se": [[14.58, 6.48, 7.34], [4.58, 2.77, 4.36], [8.17, 0.15, 12.96], [11.51, 8.72, 0.72], [7.39, 14.42, 1.85], [12.42, 5.06, 4.41], [3.56, 14.15, 0.04], [11.4, 2.07, 6.88], [6.7, 5.47, 9.32], [6.38, 8.92, 14.09], [0.26, 14.77, 6.51], [0.18, 9.85, 2.76], [12.55, 12.47, 5.81], [9.18, 7.26, 3.52], [12.79, 1.31, 3.38], [5.78, 5.46, 1.81], [2.55, 5.45, 2.63], [13.1, 3.7, 10.2], [0.07, 13.33, 0.96], [10.34, 6.38, 10.32], [3.54, 1.78, 7.82], [3.04, 8.66, 1.12], [11.82, 0.3, 11.3], [9.32, 3.36, 3.85], [1.72, 12.65, 11.85], [5.81, 11.16, 7.7], [3.1, 9.03, 12.15], [5.36, 12.23, 11.9], [9.53, 0.35, 1.45], [1.02, 3.33, 5.58], [6.63, 14.81, 9.29], [14.77, 10.56, 9.43], [3.7, 1.0, 11.58], [1.96, 5.27, 12.41], [1.94, 9.44, 8.94], [14.28, 7.15, 10.94], [9.04, 12.36, 10.76], [1.75, 1.29, 2.32], [3.15, 13.15, 8.6], [9.43, 2.9, 9.96], [9.71, 5.59, 7.09], [14.61, 10.06, 13.65], [11.15, 3.92, 0.59], [13.25, 3.71, 12.55], [0.89, 6.61, 3.8], [7.33, 2.34, 6.84], [9.18, 8.5, 0.34]], "Te": [[5.73, 2.9, 2.12], [11.55, 10.19, 11.25], [8.14, 0.47, 5.35], [11.49, 10.35, 4.85], [11.17, 13.02, 7.91], [5.35, 7.23, 10.59], [7.21, 9.16, 11.48], [7.39, 11.23, 4.53], [4.07, 5.38, 13.77], [1.06, 2.26, 0.06], [13.41, 11.79, 2.4], [14.84, 6.43, 0.39], [11.4, 12.47, 14.13], [12.47, 7.01, 13.88], [2.8, 5.37, 9.85], [8.11, 5.18, 12.93], [14.17, 3.95, 1.35], [11.02, 8.5, 9.11], [7.0, 7.61, 7.01], [9.62, 7.54, 12.72], [8.63, 13.09, 6.89], [7.96, 9.9, 8.34], [11.09, 14.17, 3.31], [0.9, 10.38, 5.15], [3.45, 11.32, 5.09], [6.05, 10.49, 2.17], [3.83, 5.82, 6.8], [13.42, 14.42, 14.09], [3.22, 11.38, 0.64], [3.59, 14.04, 4.52], [8.6, 4.41, 0.61], [4.47, 8.79, 7.06], [9.67, 11.28, 2.91], [0.38, 2.5, 9.57], [7.45, 12.21, 0.5], [11.32, 2.26, 13.49], [14.47, 14.83, 8.95], [6.74, 6.62, 3.98], [6.93, 3.12, 10.42]]}}, "density": {"method": "The volume that VASP's r²SCAN+rVV10 gave after the learned potential's quench.", "known_error": "It was about 4% under the measured density in 32 chalcogenide glasses and films.", "g_per_cm3": 4.9}, "thermal_conductivity": {"method": "Calculated by the harmonic theory of Allen and Feldman, in r²SCAN+rVV10 without spin, by our plane-wave PAW DFT code. That relaxed the cell's atoms again at its volume, to 0.003 eV/Å, and found its force constants by perturbation theory, at 300 eV and Γ. They were interpolated to 4×4×4 wavevectors. The long-ranged forces of the Born charges are left out in this cell, where the filled and empty levels at that k-point, which may be a defect's, lie within 0.5 eV, and the levels there are smeared by 0.05 eV. A mode's diffusivity sums its couplings to the others by the heat flux, and we gave that sum's delta function a Gaussian's standard deviation of 0.31 meV, which is four spacings of the lower half of the modes. The modes have Bose–Einstein statistics, and the structure is frozen at every temperature. Anharmonicity, the long free paths of sound waves, any electrons' heat and a film's interfaces are left out.", "known_error": "It usually reads low, and it failed its check on changes. For about 35 chalcogenide glasses and films at room temperature, it gave a median of about 0.75 of the measured value, and 0.6 to 1.15 for eight in ten. Most bulk selenides read about 0.7, as did Ge₂Sb₂Te₅, the best-measured film, while one laboratory's films and two Te-rich glasses mostly read high. It followed the changes among bulk Ge–Ga–Se glasses, but among like tellurides it did worse than assuming none. Other temperatures are unchecked, and many such glasses soften or crystallise below 600 K.", "at_300_k_w_per_m_k": 0.119, "along_x_y_and_z_at_300_k_w_per_m_k": [0.135, 0.0948, 0.126], "by_temperature_w_per_m_k": {"100 K": 0.112, "150 K": 0.116, "200 K": 0.117, "250 K": 0.118, "300 K": 0.119, "400 K": 0.119, "500 K": 0.119, "600 K": 0.119}}, "run_times": ["r²SCAN+rVV10 relaxation, perturbation theory and Allen–Feldman sums in our DFT code (100 atoms): 2,884 s on 16 vCPUs (AMD EPYC)."]}